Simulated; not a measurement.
{"film": "amorphous Ga₂O₃", "defect": "one added O", "series": "Added O atoms in amorphous Ga₂O₃, from site to site", "method": "Plane-wave PAW DFT in our DFT code, at the one k-point (¼, ¼, ¼) and at the film's own fixed lattice. r²SCAN found the structures, with the middle of a smooth cutoff at 330 eV in the searches and then at 540 eV. HSE06, DD-PBE0 and HISS are single points at those structures, at 510 eV. DD-PBE0 has 1/ε∞ = 0.307 of exact exchange, by the film's calculated ε∞, and HISS is a double range-separated hybrid. An even number of electrons was relaxed without spin, and then tested for a lower magnetic state in r²SCAN, but in the hybrids only at a peroxide's saddles with a narrow gap. \"HSE06, relaxed\" is no single point, but has each structure converged again in HSE06. At each charge DFT relaxed starting structures about the site. Where a first round of those gave a form of the wanted sort, with an even number of electrons, a learned potential proposed more. The lowest form of that sort was taken, which needn't be the lowest in the cell. Where hops were searched, it then settled, step by step, into any lower minimum that it reaches with its charge kept, either over less than 0.2 eV or, if that minimum is no hop away, by a way no higher than its lowest hop. The film wasn't annealed about it. At −2 the added O is an oxide ion like the rest, and is taken to be the one that is left over when all O are matched to the perfect film's sites by the least movement. At 0 two O are bonded, as a peroxide. The first starts lay within about 3.5 Å of the chosen O, and were followed wherever they relaxed to. The charge −1, which has one hole within 4.2 Å of the added O, was searched from their forms. A single hole counts as trapped if two atoms have at least 0.45 of its spin in r²SCAN, by Hirshfeld's moments. r²SCAN tends to spread a hole, and to distort the film too little about it. It may find none where a hybrid would, and the hybrids' single points may bind one too weakly. That, or a missed form, would make the correlation energy U too low. So a hole was also relaxed in HSE06 directly, with the metals pushed back from one O near the defect, and the spin set there. It began from r²SCAN's lowest minimum, or from the form with no hole, and r²SCAN's starts may include its result. In \"HSE06, relaxed\", levels and comparisons between sites take the lower of the two forms, unless that hole went over 4.2 Å away. Where it's over 0.1 eV the lower, those comparisons leave out the other methods' values that involve this charge, as a film's means always do. They leave out those values in every method where HSE06's hole didn't stay at the defect, and r²SCAN's lies over 0.2 eV above one that spread or went elsewhere. A formation energy has the Fermi level at the same method's conduction edge, counts O from ½O₂ at rest, and has Kumagai and Oba's correction for a charge's images. A level (q/q′) is the Fermi level at which those charges' lowest forms tie. Unless they say otherwise, levels are counted from the same method's conduction edge in the perfect cell, with its atoms at rest, so a positive one is in the band. The valence edge is that cell's highest filled level, and a level under it means that the holes would rather be in the band. Two charges' forms may lie at different places, and what is calculated from both then includes the energy of that move. The edges are from a 2×2×2 mesh through Γ. Electrons that spread over more than a quarter of the atoms are the band's, and give no value. Atoms' charges and spins, lengths and harmonic wavenumbers are r²SCAN's, the last with all but the defect's own atoms held. A free energy adds the ideal gases, those atoms' modes and an O₂'s spin states, less the chosen O's three modes for each O of the film that those atoms include or replace, and no other change in the film's vibrations or edges. To see whether the glass itself had relaxed, each of r²SCAN's forms was undone and relaxed, which can miss a gain. A form one hop away wasn't, and may include one. It's the end of a hop that was recorded, and others may end lower. In, Ga and Zn count as bonded to O, F or N within 2.65, 2.35 and 2.5 Å, and to Cl within 0.35 more. Two anions are bonded within 2.1 Å, or 2.3 with Cl. A metal's count of O leaves out an added O₂. Its bond to O is broken or made if it passes that length by 0.15 Å on both sides. Coordinates are in Å from the middle of the defect's anions, or from the O that has most of a lone hole, as are a form's distances to the chosen site and to other forms. The film's change leaves out any atom that is added or taken out, with its bonds.", "film's_making": "The film is modelled by 8 cubic, periodic and stoichiometric cells of 180 atoms, with no surface and no hydrogen of their own. A learned potential cooled each from a melt, at 10 K/ps from 1,900 to 700 K, at no pressure. r²SCAN relaxed the cells to zero pressure, though a cube keeps a shear stress of about 1 GPa, and aged them: it put a vacancy (neutral, and +2) or a proton at each O, or a hydride beside each metal atom, relaxed, undid that and relaxed again, and kept any form that was over 0.04 eV lower with no O–O or metal–metal bond. A wider search can still find lower ones. A sputtered or ALD film isn't made so, and its structure may differ.", "known_errors": "At 30 sites of ten such defects in three compositions, r²SCAN's search was repeated with up to twice the starts and other random shakes. Of their 55 forms, 51 kept their energy within 0.05 eV. The other four differed by 0.3 to 0.5 eV (20 to 35% of r²SCAN's mean gap), two each way, so a search can miss a lower form. In cells four times as large, relaxed again in r²SCAN at the lower cutoff and with no new search, 55 formation energies moved by 0.13 eV, and 39 levels by 0.12 (root mean squares; both about 9% of that gap). Those of charged added O, of two holes and of two trapped electrons moved by up to 0.5. At the same structures, 16 r²SCAN levels differed in VASP by 0.04 eV, and 47 formation energies by 0.08 (root mean squares; 3 and 6% of that gap). From each method's conduction edge, 27 two-electron levels of added O, and of N, F or Cl in an O's place, lay on average 0.60 eV higher in r²SCAN than in the RPA with G₀W₀'s edge, and 0.42 higher in HSE06 (20 and 14% of G₀W₀'s gap). DD-PBE0's and HISS's differed from the RPA's by 2 and 4% of it (root mean squares).", "lab_check": "No energy or level of this defect in an amorphous film was compared with a measurement, so those and their trends with composition are unchecked. We found no sound measured energy of a peroxide of In, Ga or Zn. In crystals, the enthalpies of making Li₂O₂, SrO₂ and BaO₂ from their metals' oxides and O₂ were compared with measured ones, at 298 K and with r²SCAN's harmonic modes. HSE06's were too high by 0.29 eV for each added O (a root mean square; 49% of their size), which misses our bar of 0.2 eV, DD-PBE0's by 49%, HISS's by 41% and r²SCAN's by 27%. HSE06's changes between metals were off by 17% of the measured changes, within our bar of 50%. HSE06's gap of amorphous InGaZnO₄ is 21% under measured ones, and DD-PBE0's and HISS's are 8 to 9% over.", "cell": {"atoms": "Ga72 O108", "side_Å": 12.88, "film's_density_g/cm³": 5.26}, "site": "cell 2, site 154, an O that was chosen at random, apart from its cell's others", "cell's_gap_eV": {"r²SCAN": 2.5, "HSE06": 3.67, "DD-PBE0": 4.98, "HISS": 4.73, "HSE06, relaxed": 3.7}, "calculated_static_permittivity_in_the_correction": 11.1, "charges": [{"charge": "0", "starting_structures": "45", "it_is": "a peroxide ion", "bonds": ["O–O at 1.470 Å"], "its_anions": [{"atom": "O", "its_metals_(and_how_many_O_each_has)": "Ga at 1.97 Å (5 O), Ga at 2.01 Å (5 O)", "Bader_charge_e": -0.72}, {"atom": "O", "its_metals_(and_how_many_O_each_has)": "Ga at 1.88 Å (4 O), Ga at 2.12 Å (6 O)", "Bader_charge_e": -0.73}], "from_the_chosen_site_Å": 2.46, "film's_change": {"furthest_move": "O by 0.83 Å", "move_over_0.5_Å": "1 O", "bonds_broken": "1 Ga–O", "bonds_made": "1 Ga–O"}, "atoms_within_3.5_Å_xyz": "O 0.53 0.12 0.49; O -0.53 -0.12 -0.49; Ga -1.64 1.38 -0.23; Ga 2.02 -0.90 -0.32; Ga -0.29 0.24 2.33; Ga -0.10 -1.68 -1.87; O 0.81 -2.39 -0.35; O -1.76 1.20 1.61; O 1.63 -0.68 -2.10; O -0.80 -1.52 2.28; Ga 0.04 -2.81 1.22; O -0.95 2.89 -0.83; O 1.57 0.67 2.67; O 1.78 2.70 0.08; O 3.23 0.56 -0.04; O -2.04 -2.10 -1.52; O -2.99 0.72 -1.22", "its_own_atoms'_wavenumbers_cm⁻¹": [910, 648, 524, 329, 306, 209], "highest_filled_Kohn–Sham_level,_where_it's_over_the_valence_edge_and_lies_at_the_defect,_from_the_conduction_edge_eV": {"r²SCAN": -2.33, "HSE06, relaxed": -3.51}, "formation_energy_eV": {"r²SCAN": 0.86, "HSE06": 1.06, "DD-PBE0": 1.1, "HISS": 1.14, "HSE06, relaxed": 1.05}, "to_add_for_a_free_energy_eV": {"against": "0.2 bar of O₂"}}, {"charge": "−1", "starting_structures": "9, of which 7 trapped their charge on other atoms", "its_anions": [{"atom": "O", "its_metals_(and_how_many_O_each_has)": "Ga at 1.87 Å (4 O), Ga at 1.98 Å (5 O)", "Bader_charge_e": -0.87, "spin": 0.72}], "atoms_with_at_least_0.1_of_the_hole's_spin": [{"atom": "O", "its_metals_(and_how_many_O_each_has)": "Ga at 1.87 Å (4 O), Ga at 1.98 Å (5 O)", "Bader_charge_e": -0.87, "spin": 0.72, "is_the_defect's_own_atom": true}, {"atom": "O", "its_metals_(and_how_many_O_each_has)": "Ga at 1.88 Å (5 O), Ga at 1.92 Å (5 O), Ga at 1.93 Å (5 O)", "Bader_charge_e": -1.23, "spin": 0.18, "from_the_first_Å": 2.41, "is_the_defect's_own_atom": false}], "from_the_chosen_site_Å": 2.54, "film's_change": {"furthest_move": "Ga by 0.79 Å", "move_over_0.5_Å": "2 Ga", "bonds_broken": "2 Ga–O"}, "atoms_within_3.5_Å_xyz": "O 0.00 0.00 0.00; Ga 1.32 -0.91 -0.97; Ga -1.48 0.59 1.17; O -2.15 -0.99 0.42; O -0.43 2.15 1.46; Ga -0.12 1.33 -2.44; O 1.55 0.36 -2.29; O -2.32 1.57 -0.20; O 2.55 -1.44 0.25; O -1.57 0.21 -2.49; O 0.12 -2.86 0.81; Ga -2.86 -0.11 -1.15; O 0.76 -2.43 -1.81; O 0.02 2.92 -1.52; O -1.35 0.35 3.01; Ga -1.72 -2.65 1.28; Ga -0.94 3.29 0.09", "formation_energy_eV": {"r²SCAN": -0.34, "HSE06": -0.23, "DD-PBE0": -0.79, "HISS": -0.75, "HSE06, relaxed": -0.27}, "of_which_the_images'_correction_in_r²SCAN_eV": 0.11, "the_hole_as_it_relaxed_in_HSE06_directly,_with_that_method's_lengths_and_spins": {"its_anions": [{"atom": "O", "its_metals_(and_how_many_O_each_has)": "Ga at 1.89 Å (4 O), Ga at 2.03 Å (5 O)", "spin": 0.82}], "atoms_with_at_least_0.1_of_the_hole's_spin": [{"atom": "O", "its_metals_(and_how_many_O_each_has)": "Ga at 1.89 Å (4 O), Ga at 2.03 Å (5 O)", "spin": 0.82, "is_the_defect's_own_atom": true}, {"atom": "O", "its_metals_(and_how_many_O_each_has)": "Ga at 1.86 Å (5 O), Ga at 1.91 Å (5 O), Ga at 1.93 Å (5 O)", "spin": 0.11, "from_the_first_Å": 2.43, "is_the_defect's_own_atom": false}], "from_the_chosen_site_Å": 2.54, "from_the_other_charges'_forms_Å": {"0": 4.7, "−2": 0.5}, "film's_change": {"furthest_move": "Ga by 0.75 Å", "move_over_0.5_Å": "2 Ga", "bonds_broken": "2 Ga–O"}, "formation_energy_eV": {"HSE06, relaxed": -0.27}}}, {"charge": "−2", "starting_structures": "39", "it_is": "an oxide ion", "its_anions": [{"atom": "O", "its_metals_(and_how_many_O_each_has)": "Ga at 1.81 Å (4 O), Ga at 1.89 Å (5 O), Ga at 2.03 Å (5 O)", "Bader_charge_e": -1.33}], "from_the_chosen_site_Å": 2.61, "film's_change": {"furthest_move": "Ga by 1.14 Å", "move_over_0.5_Å": "2 Ga and 1 O", "bonds_broken": "2 Ga–O"}, "atoms_within_3.5_Å_xyz": "O 0.00 0.00 0.00; Ga 1.25 -1.18 -0.58; Ga -1.27 0.27 1.37; Ga -0.17 0.94 -1.80; O 1.61 0.04 -1.97; O -0.42 1.93 1.84; O -1.74 -0.03 -2.10; O -2.38 1.33 0.21; O -2.29 -1.24 0.88; O -0.08 2.69 -1.13; Ga -2.97 -0.40 -0.71; O 2.49 -1.71 0.63; O 0.72 -2.71 -1.44; Ga -1.03 3.03 0.48; O 0.05 -3.04 1.17; O 3.17 1.37 0.11", "its_own_atoms'_wavenumbers_cm⁻¹": [757, 430, 295], "formation_energy_eV": {"r²SCAN": -2.29, "HSE06": -2.58, "DD-PBE0": -3.67, "HISS": -3.53, "HSE06, relaxed": -2.63}, "of_which_the_images'_correction_in_r²SCAN_eV": 0.49, "to_add_for_a_free_energy_eV": {"against": "0.2 bar of O₂", "100 °C": 0.4}}], "between_the_charges'_forms_in_r²SCAN_Å": {"0 and −1": 4.7, "0 and −2": 4.9, "−1 and −2": 0.5}, "levels_from_the_conduction_edge_eV": {"(0/−2)": {"r²SCAN": -1.58, "HSE06": -1.82, "DD-PBE0": -2.39, "HISS": -2.33, "HSE06, relaxed": -1.84}, "(0/−1)": {"r²SCAN": -1.2, "HSE06": -1.3, "DD-PBE0": -1.89, "HISS": -1.88, "HSE06, relaxed": -1.32}, "(−1/−2)": {"r²SCAN": -1.96, "HSE06": -2.35, "DD-PBE0": -2.88, "HISS": -2.78, "HSE06, relaxed": -2.36}}, "those_levels_over_the_valence_edge_eV": {"(0/−2)": {"r²SCAN": 0.92, "HSE06": 1.85, "DD-PBE0": 2.59, "HISS": 2.4, "HSE06, relaxed": 1.86}, "(0/−1)": {"r²SCAN": 1.3, "HSE06": 2.38, "DD-PBE0": 3.09, "HISS": 2.85, "HSE06, relaxed": 2.38}, "(−1/−2)": {"r²SCAN": 0.54, "HSE06": 1.33, "DD-PBE0": 2.1, "HISS": 1.95, "HSE06, relaxed": 1.34}}, "correlation_energy_U,_the_second_electron's_level_less_the_first's_eV": {"r²SCAN": -0.76, "HSE06": -1.05, "DD-PBE0": -0.99, "HISS": -0.9, "HSE06, relaxed": -1.04}, "stablest_of_these_charges_at_the_conduction_edge,_before_any_hop": {"r²SCAN": "−2", "HSE06": "−2", "DD-PBE0": "−2", "HISS": "−2", "HSE06, relaxed": "−2"}, "those_methods_agree_on_it": true, "note_on_the_runs": "A run of rough relaxations has up to four, with the time of all and the steps of the longest.", "run_times": ["rough r²SCAN relaxations of a search, in our DFT code, 35 runs (180 to 181 atoms): 101 to 1,571 s each on 4 vCPUs (AMD EPYC, Intel Xeon).", "relaxations with a learned potential, and not DFT, 2 runs (181 atoms): 7 to 8 s each on one shared H100.", "r²SCAN relaxation and single point, in our DFT code, 5 runs (180 to 181 atoms): 240 to 563 s each on 8 vCPUs (AMD EPYC, Intel Xeon).", "single points in HSE06, DD-PBE0, HISS, with the search for lower states, in our DFT code, 3 runs (181 atoms): 43 to 113 s each on one H100.", "HSE06 relaxation and single point, in our DFT code, 4 runs (181 atoms): 22 to 56 s each on one H100.", "r²SCAN force constants by finite differences, in our DFT code, 3 runs (180 to 181 atoms): 213 to 1,099 s each on 8 vCPUs (AMD EPYC, Intel Xeon).", "the molecule O₂ in each method, in our DFT code (2 atoms): 46 s on one H200.", "rough r²SCAN relaxations of a search, in our DFT code (180 atoms): 33 s on 8 vCPUs (AMD EPYC).", "single points in HSE06, DD-PBE0, HISS, with the search for lower states, in our DFT code (180 atoms): 35 s on one H200.", "HSE06 relaxation and single point, in our DFT code (180 atoms): 20 s on one H200.", "single points in r²SCAN, HSE06, DD-PBE0, HISS, with the search for lower states, in our DFT code (180 atoms): 117 s on one H200.", "single points in HSE06, with the search for lower states, in our DFT code (180 atoms): 35 s on one H200."]}